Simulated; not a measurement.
{"property": "core-level binding energies and their shifts (XPS)", "surface": "Si(100)-(2×1), with one OH and one H on each dimer, and every OH on the same side of the row", "species": "HF (hydrogen fluoride), adsorbed whole. No atom of it is within bonding distance of the surface. It donates 1 hydrogen bond and accepts 1 hydrogen bond.", "structure_from": "r²SCAN+rVV10 in our DFT code relaxed it, after a search with a learned potential. It's the lowest structure found in which the adsorbate stays whole, and its reactions, which may lead lower, weren't searched for. In that functional it lies at -0.73 eV from the clean slab and the free adsorbate.", "series": ["Core levels after adsorption of the hydrides of C, N, O and F on Si(100)-(2×1), with one OH and one H on each dimer, and every OH on the same side of the row, changing the element", "Core levels after adsorption of the hydrogen halides on Si(100)-(2×1), with one OH and one H on each dimer, and every OH on the same side of the row, changing the halogen", "Core levels after adsorption of fluorinating gases on Si(100)-(2×1), with one OH and one H on each dimer, and every OH on the same side of the row, changing the gas", "Core levels after adsorption of HF on the hydroxylated (100) faces of Si and Ge, changing the share of Ge", "Core levels after adsorption of HF on Si(100), changing how the surface is ended"], "slab": "The slab was cut from the bulk crystal, with 7 atomic layers and an H-capped back. The lowest 2 layers and their H are held. The best arrangements from annealing with the learned potential PET-MAD-S were at most 0.01 eV lower in DFT. Here its cell has 56 Si, 25 H, 4 O and F in all, on 1.18 nm², which makes 0.85 of the added species per nm². The clean face is metastable, as a rearranged form of a slab of 84 atoms lies about 0.8 eV lower in r²SCAN+rVV10.", "definition": "A binding energy is the energy that takes one electron out of that atom's core shell, with the other electrons relaxed and the nuclei held, as in the main line of an X-ray photoelectron spectrum (XPS). It counts from the clean face's vacuum level, with the substrate's own lines held where they are on the clean face, as spectra are aligned in practice. A measured spectrum counts from the sample's Fermi level, and so lies several eV lower, so it's the distances between the lines here, the substrate's included, that compare with one. A shift is this line less the other, so that a positive one is a higher binding energy. Its initial-state part is the change in the depth of the shell's Kohn–Sham level without a hole, and its final-state part is the rest, which is negative where the hole is better screened. Satellites, multiplets and vibrations are left out.", "method": "Plane-wave PAW DFT in VASP 6.6.1, in r²SCAN, HSE06 and PBEsol, all on that one structure, with a cutoff of 450 eV, real-space projectors, Gaussian smearing of 0.05 eV, a shifted 2×2 mesh, and the Coulomb kernel cut off across the vacuum. The PAW files are Si_GW, H, O and F. Each energy is the difference of two self-consistent total energies, with and without the hole (ΔSCF). The hole is spherical and has no spin, and the rest of the core is frozen. The runs have no spin. The electron leaves the slab. Our own classical correction turns the thin slab, with a hole in every cell, into a thick solid with one hole. It treats the hole as a charge in a layered dielectric (after Komsa and Pasquarello, Phys. Rev. Lett. 110, 095505, 2013), whose permittivity is the slab's own answer to a field in r²SCAN. With a hole the bands' fillings are held, with few or no empty bands, so VASP's warnings of too few bands and of their order are expected. The energy is minimised until a step gains under 3 meV, or for at most 16 steps (twice, if those still gain over 30), in PBEsol from the ground state's orbitals, and then in each other functional from the last one's. That aims at the state which grows out of the ground state, though where the hole pulls an empty level down, electrons can drift into it. HSE06 took one point of that mesh, plus r²SCAN's change from there to the whole mesh. Charges are Bader's, from critic2, and count the hole's own. They're only a rough guide to a shift, since a hole makes its atom's basin swell, and the border between two atoms of one element moves easily. So a species' gain of Bader electrons overstates what the hole draws from the slab, most of all where its atom is bonded to the surface. A bond here is a distance within about 0.4 Å of the sum of two covalent radii.", "scale": "The calculation gives only differences, so each functional is made to match one measured line of each element, which no shift depends on: F 1s at 694.31 eV in HF gas (as given by Beach, 1985); Si 2p3/2 at 107.1 eV in SiH4 gas (our estimate from the 107.3 eV that Ozaki et al., 2016 give for Si 2p, which we take for the doublet's centre).", "known_errors": "Our lab check was on bare and ended faces of Si, Ge, diamond and SiC, small organic molecules on Si and Ge, and bare III–V faces. r²SCAN missed 31 measured shifts between two lines of one element in one sample by 0.12 eV on average, or 25% of their mean size (HSE06 by 0.12 eV and PBEsol by 0.14 eV), and by 0.6 at most, and had the right sign in 24 of the 25 of 0.2 eV or more. It missed 6 distances between lines of unlike elements by 0.17 eV on average, or 0.06% (HSE06 by 0.16 eV and PBEsol by 0.24 eV), and by 0.3 at most. In a change of those from one species or surface to another it missed by 0.23 eV, or 25% of the changes' mean size. That met our own marks. On the molecules by which we chose the PAW files, r²SCAN's shifts differed on average from those of all-electron PySCF, whose whole core relaxes, by 0.03 eV for F (3%; 8 molecules; 0.01 eV in the final-state part alone) and 0.18 eV for Si (7%; 6 molecules; 0.11 eV in the final-state part alone). In tests on a few insulators and semiconductors, a line moved by 0.03 eV on average and 0.16 at most with the holes twice as far apart, at the same coverage (21 holes, in PBEsol); by 0.03 eV on average and 0.10 at most with a thicker slab (9 holes, in PBEsol); by 0.01 eV on average and 0.08 at most with a finer k-mesh (15 holes, in PBEsol); by 0.03 eV on average and 0.13 at most with a cutoff of 600 eV and exact projectors (9 holes, in r²SCAN). No shift of a surface species from a free molecule was checked against measurements, and such a one also has the error of the face's vacuum level. The lines are for this coverage, and include the field of the species in the other cells. In three PBEsol tests outside metals, a quarter of the coverage moved a line by 0.14 to 0.37 eV, or 14 to 27% of the species' change to the vacuum level. A line also depends on its structure: bonds 0.02 Å shorter moved one molecule's Hf 4f by 0.22 eV.", "substrate": {"about": "Its own lines are of a hole on one atom near the clean slab's middle, which is only 6 Å under its outermost atoms, moved by their initial-state shifts to the mean of that element's atoms there.", "binding_energy_eV": {"Si 2p3/2": {"r²SCAN": 103.57, "HSE06": 103.68, "PBEsol": 103.71}}, "standard_deviation_of_those_atoms'_levels_in_r²SCAN_eV": {"Si": 0.15}, "electronic_permittivity_in_the_slab's_middle_in_r²SCAN": 11.3, "change_of_the_vacuum_level_from_the_clean_face's_in_r²SCAN_eV": 0.38}, "lines": [{"line": "F 1s", "atom": "F1", "which_is": "F in HF (which has no bond to the surface), bonded to H", "atoms_like_it_with_itself": 1, "bond_lengths_ang": {"H": [0.97]}, "hydrogen_bonds": ["accepted from O, 1.75 Å from the H", "donated to O, 1.53 Å from the H"], "height_over_the_clean_face's_outermost_heavy_atom_ang": 1.4, "binding_energy_eV": {"r²SCAN": 690.91, "HSE06": 690.87, "PBEsol": 690.83}, "shifts": [{"from": "free HF's F bonded to H", "eV": {"r²SCAN": -3.4, "HSE06": -3.44, "PBEsol": -3.47}, "initial-state_part_in_r²SCAN_eV": -0.81, "final-state_part_in_r²SCAN_eV": -2.59}], "in_r²SCAN": {"bader_charge_without_and_with_the_hole_e": [-0.81, 0.0], "species'_gain_of_bader_electrons_with_the_hole": 0.14, "correction_for_the_hole's_images_already_included_eV": 2.99}}], "agreement_of_the_functionals": {"shifts_whose_sign_they_agree_on": 1, "shifts_whose_sign_they_disagree_on": 0, "their_mean_span": "0.08 eV, or 2% of the shifts' mean size"}, "structure": {"about": "In Å, with z along the outward normal. The atoms with lines are numbered, and the rest of the species and the slab's nearest atoms follow.", "cell_ang": [[10.872, 0.0, 0.0], [0.0, 10.872, 0.0], [0.0, 0.0, 22.0]], "atoms": ["F1 0.00 0.00 0.00", "H 0.46 0.68 -0.51", "O 1.17 1.64 -1.46", "H -1.25 -0.90 -0.83", "H 1.74 2.33 -1.11", "O -1.84 -1.37 -1.45", "Si 1.57 1.11 -3.03"]}, "run_times": ["the ground state of a slab in VASP, in PBEsol and then r²SCAN, with its answer to a field (86 atoms): 443 s on 16 vCPUs (AMD EPYC).", "the ground state of a slab in VASP, in PBEsol and then r²SCAN and then HSE06 (86 atoms): 488 s on 16 vCPUs (Intel Xeon).", "a core hole of a slab in VASP, in PBEsol and then r²SCAN (86 atoms): 281 s on 16 vCPUs (AMD EPYC).", "a core hole of a slab in VASP, in PBEsol and then r²SCAN and then HSE06 (86 atoms): 508 s on 16 vCPUs (Intel Xeon)."]}